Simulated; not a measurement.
{"series": "decomposition of an adsorbed fragment, as the crystal changes (reaction: SiCl₃* → SiCl₂* + Cl*; face: (001)-2×1; cover of the other sites: none; site: the two atoms of one dimer; other atom's group: Cl)", "what_changes": "the crystal", "about": "These values are gathered from the members' own records, and the series may have further members that aren't given here. A pair of members is compared in the methods that have both. The methods disagree on it if two put it in opposite orders, each by more than any stated margin, and it's otherwise too close to tell if one is within that margin. Signs are counted likewise. A percentage is null where the mean size is within the margin. Agreement between methods doesn't show that they're right.", "quantities": [{"quantity": "the barrier from the lowest earlier minimum on the surface to the saddle, in eV", "methods_and_checks": ["Plane-wave PAW DFT on slabs in the DFT code, with no zero-point terms. A learned potential proposed the structures, r²SCAN+rVV10 converged them, and any other method is a single point on those. This sort of step missed our check against measurements. Against a barrier that we estimated from the measured lifetime of SiH₃ on Si(001) and an assumed prefactor, with zero-point terms added and the lowest of our mechanisms, r²SCAN+rVV10 was 0.34 eV too low (36% of its size). On the same structures the error was 0.34 eV (37%) in HSE06-D3(BJ), 0.53 eV (56%) in rev-vdW-DF2, 0.40 eV (43%) in RPBE. RPBE has no dispersion term, so can put a state that dispersion binds, as it does a large adsorbed molecule, far too high. The methods' agreement is therefore also counted without it."], "members": [{"member": "Ge, at the two atoms of one dimer (Ge–SiCl₃ and Ge–Cl)", "note": "Its own record lists a doubt. Its saddle is very loose, or another motion's.", "r²SCAN+rVV10": 1.21, "HSE06-D3(BJ)": 1.26, "rev-vdW-DF2": 1.06, "RPBE": 1.16}, {"member": "Si, at the two atoms of one dimer (Si–SiCl₃ and Si–Cl)", "note": "Its own record lists a doubt. ", "r²SCAN+rVV10": 0.89, "HSE06-D3(BJ)": 0.92, "rev-vdW-DF2": 0.78, "RPBE": 0.87}], "agreement": {"margin": 0.03, "all methods but RPBE": {"on_each_member's_sign": {"agree": 2, "disagree": 0}, "on_each_pair's_order": {"agree": 1, "disagree": 0}}, "all methods": {"on_each_member's_sign": {"agree": 2, "disagree": 0}, "on_each_pair's_order": {"agree": 1, "disagree": 0}}, "HSE06-D3(BJ) against r²SCAN+rVV10": {"on_each_member's_sign": {"agree": 2, "disagree": 0}, "on_each_pair's_order": {"agree": 1, "disagree": 0}, "mean_difference": 0.04, "mean_absolute_difference_as_percent_of_the_mean_size": 3.8, "mean_absolute_difference_in_changes_between_members_as_percent_of_their_mean_size": 6.3}, "rev-vdW-DF2 against r²SCAN+rVV10": {"on_each_member's_sign": {"agree": 2, "disagree": 0}, "on_each_pair's_order": {"agree": 1, "disagree": 0}, "mean_difference": -0.13, "mean_absolute_difference_as_percent_of_the_mean_size": 12.4, "mean_absolute_difference_in_changes_between_members_as_percent_of_their_mean_size": 12.5}, "RPBE against r²SCAN+rVV10": {"on_each_member's_sign": {"agree": 2, "disagree": 0}, "on_each_pair's_order": {"agree": 1, "disagree": 0}, "mean_difference": -0.035, "mean_absolute_difference_as_percent_of_the_mean_size": 3.3, "mean_absolute_difference_in_changes_between_members_as_percent_of_their_mean_size": 9.4}}}, {"quantity": "the largest rise on the whole way from the reactants to the products, any desorption included, in eV", "methods_and_checks": ["Plane-wave PAW DFT on slabs in the DFT code, with no zero-point terms. A learned potential proposed the structures, r²SCAN+rVV10 converged them, and any other method is a single point on those. This sort of step missed our check against measurements. Against a barrier that we estimated from the measured lifetime of SiH₃ on Si(001) and an assumed prefactor, with zero-point terms added and the lowest of our mechanisms, r²SCAN+rVV10 was 0.34 eV too low (36% of its size). On the same structures the error was 0.34 eV (37%) in HSE06-D3(BJ), 0.53 eV (56%) in rev-vdW-DF2, 0.40 eV (43%) in RPBE. RPBE has no dispersion term, so can put a state that dispersion binds, as it does a large adsorbed molecule, far too high. The methods' agreement is therefore also counted without it."], "members": [{"member": "Ge, at the two atoms of one dimer (Ge–SiCl₃ and Ge–Cl)", "note": "Its own record lists a doubt. Its saddle is very loose, or another motion's.", "r²SCAN+rVV10": 1.21, "HSE06-D3(BJ)": 1.26, "rev-vdW-DF2": 1.06, "RPBE": 1.16}, {"member": "Si, at the two atoms of one dimer (Si–SiCl₃ and Si–Cl)", "note": "Its own record lists a doubt. ", "r²SCAN+rVV10": 0.89, "HSE06-D3(BJ)": 0.92, "rev-vdW-DF2": 0.78, "RPBE": 0.87}], "agreement": {"margin": 0.03, "all methods but RPBE": {"on_each_member's_sign": {"agree": 2, "disagree": 0}, "on_each_pair's_order": {"agree": 1, "disagree": 0}}, "all methods": {"on_each_member's_sign": {"agree": 2, "disagree": 0}, "on_each_pair's_order": {"agree": 1, "disagree": 0}}, "HSE06-D3(BJ) against r²SCAN+rVV10": {"on_each_member's_sign": {"agree": 2, "disagree": 0}, "on_each_pair's_order": {"agree": 1, "disagree": 0}, "mean_difference": 0.04, "mean_absolute_difference_as_percent_of_the_mean_size": 3.8, "mean_absolute_difference_in_changes_between_members_as_percent_of_their_mean_size": 6.3}, "rev-vdW-DF2 against r²SCAN+rVV10": {"on_each_member's_sign": {"agree": 2, "disagree": 0}, "on_each_pair's_order": {"agree": 1, "disagree": 0}, "mean_difference": -0.13, "mean_absolute_difference_as_percent_of_the_mean_size": 12.4, "mean_absolute_difference_in_changes_between_members_as_percent_of_their_mean_size": 12.5}, "RPBE against r²SCAN+rVV10": {"on_each_member's_sign": {"agree": 2, "disagree": 0}, "on_each_pair's_order": {"agree": 1, "disagree": 0}, "mean_difference": -0.035, "mean_absolute_difference_as_percent_of_the_mean_size": 3.3, "mean_absolute_difference_in_changes_between_members_as_percent_of_their_mean_size": 9.4}}}, {"quantity": "the reaction energy, in eV", "methods_and_checks": ["Plane-wave PAW DFT on slabs in the DFT code, with no zero-point terms. A learned potential proposed the structures, r²SCAN+rVV10 converged them, and any other method is a single point on those. This sort of step missed our check against measurements. Against a barrier that we estimated from the measured lifetime of SiH₃ on Si(001) and an assumed prefactor, with zero-point terms added and the lowest of our mechanisms, r²SCAN+rVV10 was 0.34 eV too low (36% of its size). On the same structures the error was 0.34 eV (37%) in HSE06-D3(BJ), 0.53 eV (56%) in rev-vdW-DF2, 0.40 eV (43%) in RPBE. RPBE has no dispersion term, so can put a state that dispersion binds, as it does a large adsorbed molecule, far too high. The methods' agreement is therefore also counted without it."], "members": [{"member": "Ge, at the two atoms of one dimer (Ge–SiCl₃ and Ge–Cl)", "note": "Its own record lists a doubt.", "r²SCAN+rVV10": 0.02, "HSE06-D3(BJ)": 0.06, "rev-vdW-DF2": 0.11, "RPBE": 0.16}, {"member": "Si, at the two atoms of one dimer (Si–SiCl₃ and Si–Cl)", "note": "Its own record lists a doubt.", "r²SCAN+rVV10": -0.76, "HSE06-D3(BJ)": -0.73, "rev-vdW-DF2": -0.68, "RPBE": -0.6}], "agreement": {"margin": 0.03, "all methods but RPBE": {"on_each_member's_sign": {"agree": 1, "disagree": 0, "too_close_to_tell": 1}, "on_each_pair's_order": {"agree": 1, "disagree": 0}}, "all methods": {"on_each_member's_sign": {"agree": 1, "disagree": 0, "too_close_to_tell": 1}, "on_each_pair's_order": {"agree": 1, "disagree": 0}}, "HSE06-D3(BJ) against r²SCAN+rVV10": {"on_each_member's_sign": {"agree": 1, "disagree": 0, "too_close_to_tell": 1}, "on_each_pair's_order": {"agree": 1, "disagree": 0}, "mean_difference": 0.035, "mean_absolute_difference_as_percent_of_the_mean_size": 9.0, "mean_absolute_difference_in_changes_between_members_as_percent_of_their_mean_size": 1.3}, "rev-vdW-DF2 against r²SCAN+rVV10": {"on_each_member's_sign": {"agree": 1, "disagree": 0, "too_close_to_tell": 1}, "on_each_pair's_order": {"agree": 1, "disagree": 0}, "mean_difference": 0.085, "mean_absolute_difference_as_percent_of_the_mean_size": 21.8, "mean_absolute_difference_in_changes_between_members_as_percent_of_their_mean_size": 1.3}, "RPBE against r²SCAN+rVV10": {"on_each_member's_sign": {"agree": 1, "disagree": 0, "too_close_to_tell": 1}, "on_each_pair's_order": {"agree": 1, "disagree": 0}, "mean_difference": 0.15, "mean_absolute_difference_as_percent_of_the_mean_size": 38.5, "mean_absolute_difference_in_changes_between_members_as_percent_of_their_mean_size": 2.6}}}]}